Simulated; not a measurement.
{"formula": "Hf2Zr6Fe", "space_group": "P-62m", "property": "altermagnetism and spin splitting", "method": {"name": "r²SCAN", "program": "dft", "known_error": "Its classing of a given order agreed with a second analysis for all 137 antiferromagnets in our tests, so it is as sure as the calculated order and structure."}, "notes": ["The values leave out spin–orbit coupling.", "The remaining notes are on the crystal's structure and ground state.", "r²SCAN puts the magnetic metals Cr, Fe and Co too low in energy beside many of their compounds, so one that has been made can seem unstable, most of all where that element is among its competing phases.", "r²SCAN can give a metal moments that are too large, or that the real one lacks, and can choose the wrong order."], "values": {"is_altermagnet": false, "largest_spin_moment_within_a_sphere_μB": 1.4}, "structure": {"cell": {"a": 8.299, "c": 3.295}, "sites": [["Hf", "2c", "1/3", "2/3", 0], ["Zr", "3f", 0.2454, 0, 0], ["Zr", "3g", 0.6139, 0, 0.5], ["Fe", "1b", 0, 0, 0.5]], "relaxed_in": "r²SCAN", "starting_structure": "a calculated one from the Alexandria database"}, "ground_state": {"method": "r²SCAN", "program": "dft", "energy_above_hull_meV_per_atom": 100, "magnetic_order": "antiferromagnetic"}, "notes_on_the_results": {"notes": ["In the calculated order, spins are parallel out to 6.59 Å, and opposed in 2/3 of the Fe–Fe pairs at 8.30 Å and in 2/3 at 8.93 Å. The real crystal's pattern can be another.", "It isn't an altermagnet, since a translation takes one spin's atoms to the other's, which makes the two spins' bands the same at every k-point. None of the orders that were searched is one."]}}